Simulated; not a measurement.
{"formula": "AgMnRhCl6", "space_group": "P-31c", "property": "altermagnetism and spin splitting", "method": {"name": "r²SCAN+U (U = 1.7 eV on Mn)", "program": "dft", "known_error": "Its classing of a given order agreed with a second analysis for all 137 antiferromagnets in our tests, so it is as sure as the calculated order and structure."}, "notes": ["These values belong to the calculated collinear order, which may well not be the real one, and another order would have others.", "The remaining notes are on the crystal's structure and ground state.", "In our tests on five chlorides and bromides, the gap in r²SCAN with a U was up to 1.5 eV too narrow.", "r²SCAN+U can choose the wrong magnetic order, or give one to a crystal that really has none."], "caution": "The crystal's structure or ground state is in some doubt; see the notes after the results.", "structure": {"cell": {"a": 6.289, "c": 11.79}, "sites": [["Ag", "2b", 0, 0, 0], ["Mn", "2c", "1/3", "2/3", 0.25], ["Rh", "2d", "2/3", "1/3", 0.25], ["Cl", "12i", 0.0217, 0.3667, 0.6342]], "relaxed_in": "r²SCAN+U (U = 1.7 eV on Mn)", "starting_structure": "a calculated one from the Alexandria database"}, "values": {"is_altermagnet": false, "largest_spin_moment_within_a_sphere_μB": 4.49}, "ground_state": {"method": "r²SCAN+U", "program": "dft", "energy_above_hull_meV_per_atom": 11, "magnetic_order": "antiferromagnetic", "kind_of_order_is_decided_in_this_method": false}, "notes_on_the_results": {"notes": ["In the calculated order, spins are parallel out to 6.29 Å, and opposed in all of the Mn–Mn pairs at 6.92 Å and in all at 9.35 Å. The real crystal's pattern can be another.", "It isn't an altermagnet, since an inversion takes one spin's atoms to the other's, which makes the two spins' bands the same at every k-point. None of the orders that were searched is one.", "The remaining notes are on the crystal's structure and ground state.", "The magnetic order is undecided, since the lowest states are too close to rank with confidence.", "The gap depends on the order: in r²SCAN+U and on the same k-points, another state, with a net moment of 5.0 μB per formula unit, has a gap that is 0.14 eV narrower."]}}